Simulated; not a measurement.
{"series": "surface segregation, as the crystal changes (dopant: C; face: (001)-2×1; cover: Cl)", "what_changes": "the crystal", "about": "These values are gathered from the members' own records, and the series may have further members that aren't given here. A pair of members is compared in the methods that have both. The methods disagree on it if two put it in opposite orders, each by more than any stated margin, and it's otherwise too close to tell if one is within that margin. Signs are counted likewise. A percentage is null where the mean size is within the margin. Agreement between methods doesn't show that they're right.", "quantities": [{"quantity": "the segregation energy from a deep layer to the lowest site in the outermost layer of the atoms that it replaces, with any cover left in place, in eV", "methods_and_checks": ["Plane-wave PAW DFT on slabs in the DFT code, with no zero-point terms. The structures were relaxed with r²SCAN+rVV10, and any other method is a single point on those. This sort of step missed our check against measurements. Against 6 measured segregation enthalpies on Si(001) and Ge(001), r²SCAN+rVV10 was off by 0.29 eV on average (53% of their mean size), and too low in 4. On the same structures the error was 0.30 eV (53%) in HSE06-D3(BJ), 0.26 eV (47%) in rev-vdW-DF2, 0.28 eV (51%) in RPBE. Of 9 differences over 0.3 eV between those cases, r²SCAN+rVV10 had the right sign in 8, and was off by 0.39 eV (72%) on average. The references are all one laboratory's, from growth that may not have reached equilibrium, and no compound was checked. RPBE has no dispersion term, so can put a state that dispersion binds, as it does a large adsorbed molecule, far too high. The methods' agreement is therefore also counted without it. "], "members": [{"member": "Ge, in a cell of four dimers", "r²SCAN+rVV10": 0.16, "HSE06-D3(BJ)": 0.11, "rev-vdW-DF2": 0.14, "RPBE": 0.14}, {"member": "Si", "r²SCAN+rVV10": 0.81, "HSE06-D3(BJ)": 0.77, "rev-vdW-DF2": 0.76, "RPBE": 0.75, "ωB97M-V": 0.87}], "agreement": {"margin": 0.03, "all methods but RPBE": {"on_each_member's_sign": {"agree": 2, "disagree": 0}, "on_each_pair's_order": {"agree": 1, "disagree": 0}}, "all methods": {"on_each_member's_sign": {"agree": 2, "disagree": 0}, "on_each_pair's_order": {"agree": 1, "disagree": 0}}, "HSE06-D3(BJ) against r²SCAN+rVV10": {"on_each_member's_sign": {"agree": 2, "disagree": 0}, "on_each_pair's_order": {"agree": 1, "disagree": 0}, "mean_difference": -0.045, "mean_absolute_difference_as_percent_of_the_mean_size": 9.3, "mean_absolute_difference_in_changes_between_members_as_percent_of_their_mean_size": 1.5}, "rev-vdW-DF2 against r²SCAN+rVV10": {"on_each_member's_sign": {"agree": 2, "disagree": 0}, "on_each_pair's_order": {"agree": 1, "disagree": 0}, "mean_difference": -0.035, "mean_absolute_difference_as_percent_of_the_mean_size": 7.2, "mean_absolute_difference_in_changes_between_members_as_percent_of_their_mean_size": 4.6}, "RPBE against r²SCAN+rVV10": {"on_each_member's_sign": {"agree": 2, "disagree": 0}, "on_each_pair's_order": {"agree": 1, "disagree": 0}, "mean_difference": -0.04, "mean_absolute_difference_as_percent_of_the_mean_size": 8.2, "mean_absolute_difference_in_changes_between_members_as_percent_of_their_mean_size": 6.2}}}, {"quantity": "the segregation energy from a deep layer to the lowest site in the second outermost layer of the atoms that it replaces, with any cover left in place, in eV", "methods_and_checks": ["Plane-wave PAW DFT on slabs in the DFT code, with no zero-point terms. The structures were relaxed with r²SCAN+rVV10, and any other method is a single point on those. This sort of step missed our check against measurements. Against 6 measured segregation enthalpies on Si(001) and Ge(001), r²SCAN+rVV10 was off by 0.29 eV on average (53% of their mean size), and too low in 4. On the same structures the error was 0.30 eV (53%) in HSE06-D3(BJ), 0.26 eV (47%) in rev-vdW-DF2, 0.28 eV (51%) in RPBE. Of 9 differences over 0.3 eV between those cases, r²SCAN+rVV10 had the right sign in 8, and was off by 0.39 eV (72%) on average. The references are all one laboratory's, from growth that may not have reached equilibrium, and no compound was checked. RPBE has no dispersion term, so can put a state that dispersion binds, as it does a large adsorbed molecule, far too high. The methods' agreement is therefore also counted without it. "], "members": [{"member": "Ge, in a cell of four dimers", "r²SCAN+rVV10": -0.45, "HSE06-D3(BJ)": -0.47, "rev-vdW-DF2": -0.43, "RPBE": -0.42}, {"member": "Si", "r²SCAN+rVV10": -0.52, "HSE06-D3(BJ)": -0.53, "rev-vdW-DF2": -0.48, "RPBE": -0.46, "ωB97M-V": -0.54}], "agreement": {"margin": 0.03, "all methods but RPBE": {"on_each_member's_sign": {"agree": 2, "disagree": 0}, "on_each_pair's_order": {"agree": 1, "disagree": 0}}, "all methods": {"on_each_member's_sign": {"agree": 2, "disagree": 0}, "on_each_pair's_order": {"agree": 1, "disagree": 0}}, "HSE06-D3(BJ) against r²SCAN+rVV10": {"on_each_member's_sign": {"agree": 2, "disagree": 0}, "on_each_pair's_order": {"agree": 1, "disagree": 0}, "mean_difference": -0.015, "mean_absolute_difference_as_percent_of_the_mean_size": 3.1, "mean_absolute_difference_in_changes_between_members_as_percent_of_their_mean_size": 14.3}, "rev-vdW-DF2 against r²SCAN+rVV10": {"on_each_member's_sign": {"agree": 2, "disagree": 0}, "on_each_pair's_order": {"agree": 1, "disagree": 0}, "mean_difference": 0.03, "mean_absolute_difference_as_percent_of_the_mean_size": 6.2, "mean_absolute_difference_in_changes_between_members_as_percent_of_their_mean_size": 28.6}, "RPBE against r²SCAN+rVV10": {"on_each_member's_sign": {"agree": 2, "disagree": 0}, "on_each_pair's_order": {"agree": 1, "disagree": 0}, "mean_difference": 0.045, "mean_absolute_difference_as_percent_of_the_mean_size": 9.3, "mean_absolute_difference_in_changes_between_members_as_percent_of_their_mean_size": 42.9}}}]}